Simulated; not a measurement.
{"formula": "Ga5P3Se3", "space_group": "Pmm2", "property": "point defect", "of": {"defect": "interstitial H"}, "method": {"name": "HSE06 supercell at one k-point, with the atoms held where r²SCAN left them after a search in PBEsol, and corrected for its size", "program": "VASP 6.6.1, with our DFT code for the band gap and the permittivities, and pydefect 0.10.1 for the correction", "known_error": "Hydrogen's levels were 0.09 eV from measured ones on average in eight semiconductors."}, "notes": ["Charges from +1 to −1 were calculated, in a supercell of 55 atoms whose images lie 9.5 Å apart. There, at one mean-value k-point, away from Γ, VASP relaxed 13 defect structures with PBEsol, and then, with r²SCAN, the best at each charge that the defect held. A relaxation stops, often at its first step in the second functional, once it is predicted to gain under 4 meV more in the first or 8 meV in the second, and that gain is counted. One that runs out of steps may have up to 50 meV left. The size correction (after Kumagai and Oba) uses a static permittivity of 10.4 to 11.9 by axis.", "Only its likeliest places were calculated, so a lower one may have been missed. Only the nearest neighbours are listed, so longer bonds may be left out."], "values": {"host_band_gap_eV": 1.59, "stable_charges": [1, -1], "transition_levels": [{"charges": "+1/-1", "above_valence_band_eV": 1.36, "below_conduction_band_eV": 0.23}]}, "structure": {"cell": {"a": 3.86, "b": 11.578, "c": 5.509}, "sites": [["Ga", "1a", 0, 0, 0], ["Ga", "2g", 0, 0.3365, 0.0084], ["Ga", "2h", 0.5, 0.1632, 0.4969], ["P", "1c", 0.5, 0, 0.7516], ["P", "2g", 0, 0.1667, 0.2493], ["Se", "1b", 0, 0.5, 0.2591], ["Se", "2h", 0.5, 0.3412, 0.7306]], "relaxed_in": "r²SCAN", "starting_structure": "a calculated one, made by putting other elements into a structure from the Materials Project or the Crystallography Open Database and relaxing it with the learned potential PET-OMat"}, "ground_state": {"method": "r²SCAN", "program": "our DFT code", "energy_above_hull_meV_per_atom": 6, "magnetic_order": "none"}, "notes_on_the_results": {"notes": ["VASP then ran HSE06 on two of the defect's structures and on the perfect cell, with the atoms held. Those are the states that were stable in r²SCAN or might become so, and the hybrid hasn't tested any other charge. The valence-band top is the perfect cell's highest level, moved by r²SCAN's step from its k-point to the true top, and the gap of 1.6 eV is HSE06's by our DFT code.", "As the Fermi level rises through the gap, the defect's charge goes from +1 to −1. (+1/−1) lies 1.36 eV above the valence-band top and 0.23 eV below the conduction-band bottom. It takes more than one electron at once (negative U), and there the charge 0 lies 0.21 eV higher by a hydrogen-like estimate.", "Counting from the valence-band top, the study from r²SCAN's energies, in the same gap, has (+1/−1) at 1.25 eV.", "At a charge of +1, it has 2 Se at 1.62 to 1.97 Å. At a charge of −1, it has 2 Ga at 1.69 to 1.79 Å.", "The remaining notes are on the crystal's structure and ground state.", "At its size, the gap in r²SCAN is typically 20 to 40% too narrow, by our tests, and can be under half the real one."]}, "run_times": {"this_property": ["Our DFT code, r²SCAN single point (11 atoms, 32 k-points): 10 s on 4 vCPUs (AMD EPYC).", "Our DFT code, HSE06 single point with band energies (11 atoms, 64 k-points, bands at 4 k-points): 1.8 min on 16 vCPUs (AMD EPYC).", "Our DFT code, r²SCAN single point with band energies (11 atoms, 72 k-points, bands at 4 k-points): 13 s on 4 vCPUs (AMD EPYC).", "Our DFT code, r²SCAN DFPT Γ-point phonons, permittivity and Born charges with their ground state (11 atoms, 100 k-points, 384-point k-mesh for the density and further k-points of its own for the field's response): 87 s on 16 vCPUs (AMD EPYC).", "pydefect, finite-size charge corrections, 19 runs: 2 to 4 s each on 4 vCPUs (AMD EPYC), summing to 48 s.", "Its runs, timed or not, include those on the perfect crystal, and the semilocal search for the defect's structures."]}}